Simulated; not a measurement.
{"fragment": "Co(iPr-dad)", "formula": "CoC8H16N2", "abbreviations": {"iPr-dad": "1,4-diisopropyl-1,4-diazabutadiene, C8H16N2"}, "face": "CoSi₂(111)", "about": "Part of a network of reactions for the thermal atomic layer deposition of CoSi2 on itself. The slab was cut from the crystal at rev-vdW-DF2's lattice (a = 5.349 Å), and is 10.7 Å thick, with its lowest 50% of atoms held and Si outermost. In rev-vdW-DF2 it had the lowest surface energy of 18 endings of 9 low-index faces that aren't polar, each in its smallest cell, at chemical potentials midway between those of the film's equilibria with its two neighbouring solids. In rev-vdW-DF2's tests of this slab with Cl, CO and an adatom, a finer k-mesh than the energies' moved an energy of adsorption by up to 0.02 eV (1.6%), a wider cell (where the site was the same) by 0.01 eV (1.2%), and more held layers by 0.09 eV (7.5%), where the percentages are of those energies' mean size.", "method": "Plane-wave PAW DFT. rev-vdW-DF2 made the structures and vibrations, from starts that learned potentials proposed, and r²SCAN+rVV10, optB88-vdW and RPBE are single points on those structures. optB88-vdW is close kin to rev-vdW-DF2, so their agreement shows little, and RPBE has no dispersion, so it binds large fragments too weakly. A star marks what is adsorbed. Each fragment is alone in its cell on a clean face, where a film that grows is crowded and rough. Energies are electronic, with no zero-point energy unless they say so. The slab is Co48Si96, with its lowest 72 atoms held, in a cell of 1.49 nm² by 27.5 Å, with a dipole correction. Its k-mesh is 2×2 shifted for structures and 3×3 shifted for energies, which are extrapolated from a Gaussian smearing of 0.2 eV. Each energy had a search for lower electronic states. rev-vdW-DF2's also tested for a magnet, and the other methods have spin only where it found one. Free molecules and solids were relaxed in rev-vdW-DF2 too, in cells and meshes of their own, and each method has one cutoff for them and the slab. Atoms count as bonded within 1.22 times the sum of their covalent radii plus 0.1 Å, and hollows of different stacking aren't told apart. Wavenumbers are with the slab held still, so by the reduced mass the stretch of a bond to one of its atoms is too low, by up to about half where that atom is much the lighter.", "search": "The learned potential PET-MAD relaxed 112 starts, which were made by docking it at random sites. It then tried 96 changes to the lowest. Another learned potential relaxed 144 more starts. DFT relaxed 4 of the proposed structures.", "known_errors": ["Against 9 binding energies of H, O and small molecules on Ru, Rh and Ir, derived from measurements, the mean absolute error was 0.33 eV (29% of the mean size) in rev-vdW-DF2, 0.49 (43%) in r²SCAN+rVV10, 0.33 (29%) in optB88-vdW and 0.29 (25%) in RPBE. In rev-vdW-DF2, all of them were too strong. RPBE's error is mostly that of NH₃ and two alkanes, which it binds too weakly or not at all. In rev-vdW-DF2, 7 differences between them of over 0.2 eV (0.61 on average) were 25% off, and 100% had the right sign. So rev-vdW-DF2 missed our pass mark (0.2 eV and 25%, with differences under 50% off and 85% right in sign). Trends between faces are barely tested. No measured case had a halogen, a precursor or a large ligand, or was on Mo or a compound.", "In all 26 whole reactions that were checked against tabulated enthalpies (of metal halides, carbonyls and RuO₄), all four methods put the way from the gaseous precursor to the film too far uphill, by a mean 1.6 to 1.9 eV a molecule (47% to 57% of the mean size). Their spread doesn't show this error, and how it's shared among the steps is unknown.", "A random 75 early fragments were searched again, about three times as hard and from another seed. In rev-vdW-DF2 that found a state over 0.1 eV lower (3% of a mean formation energy) in 6 of them, by at most 0.8 eV. The larger ones among them had had about 50 to 65 starts on PET-MAD, where later ones have 112."], "first_starts_that_became_something_else_on_PET-MAD": {"Co(CH3CH(CH3)NCHCNCH(CH3)CH3)* + H*": 4}, "formation_energy_eV": {"reaction": "Co(solid) + 8 CH4(g) + 2 NH3(g) → Co(iPr-dad)* + 11 H2(g)", "rev-vdW-DF2": 5.42, "r²SCAN+rVV10": 6.34, "optB88-vdW": 5.27, "RPBE": 8.68, "range": "3.41 eV, 53% of their mean size (1.07 eV without RPBE)", "signs": "agree"}, "in_rev-vdW-DF2": {"bonded": "Co to 3 Co and 4 Si; N to 1 Si (×2)", "bonds_to_the_slab_Å": {"Co1–Si(s)": [2.28, 2.31, 2.33, 2.34], "Co1–Co(s)": [2.55, 2.56, 2.69], "N12–Si(s)": [1.86], "N17–Si(s)": [1.86]}, "own_bonds_Å": {"C2–C6": 1.52, "C6–C8": 1.53, "Co1–N12": 2.05, "C6–N12": 1.51, "N12–C13": 1.43, "C13–C15": 1.34, "Co1–N17": 2.05, "C15–N17": 1.43, "N17–C18": 1.51, "C18–C20": 1.52, "C18–C24": 1.53}, "bader_charge_e": -1.14, "bader_charges_e": {"Co1": 0.08, "C2": 0.02, "C6": 0.3, "C8": 0.01, "N12": -1.31, "C13": 0.3, "C15": 0.3, "N17": -1.31, "C18": 0.3, "C20": 0.02, "C24": 0.01}, "work_function_eV": {"clean": 5.15, "with_it": 4.22}, "d_band_centre_of_the_bonded_atoms_when_clean_eV": -1.25, "largest_move_of_a_slab_atom_Å": 0.17, "poses_and_their_eV_above_it_on_the_structures_mesh": [["Co to 3 Co and 4 Si; N to 1 Si (×2)", 0.0], ["Co to 3 Co and 4 Si; N to 1 Si (×2); C to 1 Co (×2)", 0.28], ["Co to 3 Co and 4 Si; N to 1 Si (×2); C to 1 Co and 1 Si (×2)", 0.29], ["Co to 3 Co and 4 Si; N to 1 Si (×2); C to 1 Co (×2)", 0.42]], "structure_Å": "Co1 0.00 0.00 0.76; C2 0.80 -1.87 3.67; H3 1.53 -1.26 3.12; H4 1.34 -2.67 4.20; H5 0.31 -1.23 4.42; C6 -0.22 -2.47 2.72; H7 0.32 -3.07 1.96; C8 -1.21 -3.40 3.43; H9 -2.00 -3.74 2.75; H10 -0.67 -4.28 3.79; H11 -1.67 -2.91 4.31; N12 -0.93 -1.41 1.92; C13 -1.90 -0.67 2.65; H14 -2.66 -1.22 3.20; C15 -1.90 0.67 2.65; H16 -2.66 1.24 3.21; N17 -0.92 1.41 1.92; C18 -0.20 2.47 2.72; H19 0.35 3.06 1.97; C20 0.81 1.85 3.67; H21 0.31 1.22 4.42; H22 1.54 1.24 3.12; H23 1.36 2.64 4.20; C24 -1.18 3.40 3.43; H25 -1.96 3.76 2.75; H26 -1.65 2.92 4.31; H27 -0.63 4.28 3.80; Si(s) -0.05 0.00 -1.55; Co(s) 1.00 1.87 -0.67; Co(s) -2.22 0.00 -0.77; Co(s) 1.00 -1.87 -0.67; Si(s) 2.19 0.00 0.13; Si(s) -1.23 1.90 0.15; Si(s) -1.23 -1.89 0.14"}, "run_times": ["a search for a fragment's poses with the learned potential PET-MAD (171 atoms): 2,265 s on 16 vCPUs (AMD EPYC).", "relaxations with a learned potential, and not DFT (171 atoms): 43 s on one shared H100.", "rev-vdW-DF2 relaxation of a slab, 5 runs (144 to 171 atoms): 66 to 637 s each on 16 vCPUs (AMD EPYC, Intel Xeon).", "rev-vdW-DF2 single point on a slab, with a search for lower electronic states, 2 runs (144 atoms): 46 to 663 s each on 16 vCPUs (AMD EPYC).", "r²SCAN+rVV10 single point on a slab, with a search for lower electronic states, 2 runs (144 to 171 atoms): 345 to 387 s each on 16 vCPUs (AMD EPYC).", "optB88-vdW single point on a slab, with a search for lower electronic states, 2 runs (144 to 171 atoms): 79 to 118 s each on 16 vCPUs (AMD EPYC).", "RPBE single point on a slab, with a search for lower electronic states, 2 runs (144 to 171 atoms): 97 to 107 s each on 16 vCPUs (AMD EPYC).", "a run of the DFT code that needed more memory (171 atoms): 975 s on 16 vCPUs (AMD EPYC).", "rev-vdW-DF2 single point on a slab, with a search for lower electronic states (171 atoms): 264 s on 32 vCPUs (AMD EPYC).", "rev-vdW-DF2 force constants of an adsorbate by finite differences in the DFT code, 5 runs (171 atoms): 690 to 1,505 s each on 16 vCPUs (AMD EPYC)."]}